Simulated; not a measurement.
{"formula": "MgCuP", "space_group": "Pnma", "property": "point defect", "of": {"defect": "Si on P's site"}, "method": {"name": "r²SCAN supercell at one k-point, searched from several starting structures in PBEsol, corrected for its size, and set against HSE06's band edges", "program": "VASP 6.6.1, with our DFT code for the band edges and the permittivity, and pydefect 0.10.1 for the correction", "known_error": "Twenty-four acceptors' levels were 0.26 eV from measured ones on average, and mostly too deep; formation energies were 0.5 eV off for Schottky and Frenkel pairs, nearly all in halides, and a like calculation of neutral oxygen vacancies was 0.8 eV off."}, "notes": ["Charges from +1 to −1 were calculated, in a supercell of 48 atoms whose images lie 9.6 Å apart. There, at one mean-value k-point, away from Γ, VASP relaxed six defect structures with PBEsol, and then, with r²SCAN, the best at each charge that the defect held. A relaxation stops, often at its first step in the second functional, once it is predicted to gain under 4 meV more in the first or 8 meV in the second, and that gain is counted. One that runs out of steps may have up to 50 meV left. The size correction (after Kumagai and Oba) uses a static permittivity of 20 to 23 by axis.", "Aligned by the mean electrostatic potential, HSE06's valence-band top lies 0.41 eV below r²SCAN's, and its conduction-band bottom 0.12 eV below r²SCAN's, whose gap is 0.21 eV with the supercell's settings. Unless it is said below, a deep level stays put while those edges move, so its depth changes by that edge's shift.", "Only the nearest neighbours are listed, so longer bonds may be left out."], "caution": "The crystal's structure or ground state is in some doubt; see the notes after the results.", "values": {"host_band_gap_eV": 0.49, "stable_charges": [0, -1], "transition_levels": [{"charges": "0/-1", "above_valence_band_eV": 0.01, "below_conduction_band_eV": 0.48, "kind": "shallow acceptor"}], "formation_energy_with_fermi_level_at_valence_band_top_eV": {"0": 1.52, "-1": 1.53}, "formation_energy_with_fermi_level_in_mid_gap_eV": 1.28, "growth_for_these_energies": {"favours_the_defect": "most", "chemical_potentials_from_elements_at_0_K_eV": {"Si": -0.25, "P": -0.37}, "in_equilibrium_with": ["solid Mg₃P₂ from the Materials Project", "solid Cu₄Si from our own calculations", "solid CuSi₂P₃ from Alexandria"]}}, "structure": {"cell": {"a": 6.494, "b": 3.824, "c": 7.089}, "sites": [["Mg", "4c", 0.0311, 0.25, 0.1802], ["Cu", "4c", 0.1253, 0.25, 0.5615], ["P", "4c", 0.2537, 0.25, 0.8785]], "relaxed_in": "r²SCAN", "starting_structure": "a calculated one from the Materials Project"}, "ground_state": {"method": "r²SCAN", "program": "our DFT code", "energy_above_hull_meV_per_atom": 0, "magnetic_order": "none"}, "notes_on_the_results": {"notes": ["The level (0/−1) is shallow: no deeper state of its hole was found by a search that began in PBEsol, and a hydrogen-like model with a calculated band mass of 0.4 free-electron masses binds it by roughly 0.012 eV.", "At a charge of −1, it has 4 Cu at 2.40 to 2.43 Å and 5 Mg at 2.61 to 2.73 Å, where P had 4 Cu at 2.40 to 2.45 Å and 5 Mg at 2.58 to 2.75 Å.", "The remaining notes are on the crystal's structure and ground state.", "In r²SCAN, a gap as narrow as this crystal's is often half the real one, or less."]}, "run_times": {"this_property": ["Our DFT code, r²SCAN single point (12 atoms, 54 k-points): 8 s on 4 vCPUs (AMD EPYC).", "Our DFT code, HSE06 single point with band energies (12 atoms, 108 k-points, bands at 3 k-points): 89 s on 16 vCPUs (AMD EPYC).", "Our DFT code, r²SCAN single point with band energies (12 atoms, 108 k-points, bands at 4 k-points): 9 s on 4 vCPUs (AMD EPYC).", "Our DFT code, r²SCAN DFPT Γ-point phonons, permittivity and Born charges with their ground state (12 atoms, 128 k-points, 432-point k-mesh for the density and further k-points of its own for the field's response): 1.9 min on 16 vCPUs (AMD EPYC).", "pydefect, finite-size charge corrections, 5 runs: 3 s each on 4 vCPUs (AMD EPYC), summing to 15 s.", "Its runs, timed or not, include those on the perfect crystal, and any on an element, but not those behind its hull of competing phases."]}}